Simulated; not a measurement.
{"formula": "MgZnTe2", "space_group": "Cm", "property": "Bader charges", "method": {"name": "r²SCAN+rVV10, with Bader's analysis of the density", "program": "our DFT code", "known_error": "In our tests on over 100 crystals, our DFT code's and VASP's mean charges of an element differed by 0.01 e in the median, and by about 0.3 e at most, in perchlorates, where our DFT code's match a calculation with all the electrons."}, "notes": ["Sites are numbered by element in the order of the structure's list, and are given only where an element's atoms differ by 0.05 e or more.", "A Bader charge is not an oxidation state: in a salt it's usually smaller, and in an alloy it also counts how the atoms share the space.", "Our own script averages the atoms' charges, and gives any maximum of the density on a bond between two like atoms of a non-metal or metalloid to those atoms.", "The values leave out spin–orbit coupling.", "The remaining notes are on the crystal's structure and ground state.", "The gap in r²SCAN+rVV10 is typically 20 to 30% too narrow, by our tests.", "With spin–orbit coupling a gap in r²SCAN+rVV10 is usually too narrow, so it needn't be nearer the real one than the gap without."], "caution": "The crystal's structure or ground state is in some doubt; see the notes after the results.", "values": {"mean_charges_e": {"Mg": 1.6, "Zn": 0.63, "Te": -1.11}, "charges_of_unlike_sites_e": {"Te1": -1.12, "Te2": -0.87, "Te3": -1.12, "Te4": -1.35}, "mean_basin_volumes_Å3": {"Mg": 7.4, "Zn": 17.1, "Te": 49.1}}, "structure": {"cell": {"a": 16.352, "b": 4.411, "c": 7.682, "beta": 117.47}, "sites": [["Mg", "2a", 0, 0, 0], ["Mg", "2a", 0.2435, 0, 0.9087], ["Zn", "2a", 0.4933, 0, 0.4899], ["Zn", "2a", 0.7493, 0, 0.4176], ["Te", "2a", 0.0528, 0, 0.7055], ["Te", "2a", 0.3096, 0, 0.3157], ["Te", "2a", 0.5658, 0, 0.2431], ["Te", "2a", 0.8096, 0, 0.8002]], "relaxed_in": "r²SCAN+rVV10", "starting_structure": "a calculated one from the Alexandria database"}, "ground_state": {"method": "r²SCAN+rVV10", "program": "our DFT code", "energy_above_hull_meV_per_atom": 23, "magnetic_order": "none"}, "notes_on_the_results": {"notes": ["The remaining notes are on the crystal's structure and ground state.", "Another structure of this formula, one from Alexandria in space group I-42d, lies 7 meV per atom below the crystal."]}, "run_times": {"this_property": ["Our DFT code, r²SCAN+rVV10 single point with Bader charges (8 atoms, 160 k-points): 54 s on 4 vCPUs (AMD EPYC)."]}}